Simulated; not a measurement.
{"formula": "K3Er2SbTe6", "space_group": "C2/m", "property": "effective masses", "method": {"name": "r²SCAN+rVV10 without spin–orbit coupling or phonons, as the bare bands' conductivity masses, averaged over each edge's carriers at 300 K", "program": "Our DFT code and BoltzTraP2 26.3.1", "known_error": "We have no test with 4f electrons in the core, and in our tests against HSE06 with spin–orbit coupling, r²SCAN's mean masses were 8% off for the electrons of 12 semiconductors and 13% off for the holes of nine, which were mostly too light."}, "notes": ["A carrier's mass is the harmonic mean over directions.", "The distance to the next band is the least at one k-point, among the states within 0.1 eV of the edge.", "Spin–orbit coupling on its heavy atoms can change the masses markedly.", "Real 4f levels, which are left out, can lie within the gap, and then take the place of a band edge.", "Coordinates of k are in the reciprocal axes of the conventional cell.", "The remaining notes are on the crystal's structure and ground state.", "Er is calculated as trivalent, with its 4f electrons held in the core, so their moment and levels are left out. Its PAW file is pslibrary's, regenerated with an added f projector that was set by agreement with VASP.", "The gap in r²SCAN+rVV10 is usually too narrow, but the 4f levels that are left out, above all Pr's and Tb's, can really lie inside a wide gap, and make the real one narrower still.", "With spin–orbit coupling a gap in r²SCAN+rVV10 is usually too narrow, so it needn't be nearer the real one than the gap without.", "The ground state's values with spin–orbit coupling are our DFT code's without it, plus the changes that VASP finds in r²SCAN, since our DFT code can't add it with our PAW files that hold 4f electrons in the core."], "caution": "The crystal's structure or ground state is in some doubt; see the notes after the results.", "values": {"electron_mass_mₑ": 1.6, "electron_masses_by_direction_mₑ": {"at 8° from the normal to the ab plane": 1.0, "at 8° from a": 1.7, "along b": 3.1}, "electron_density_of_states_mass_mₑ": 3.3, "effective_density_of_conduction_states_at_300_K_per_cm3": 1.5e+20, "conduction_bottom_at": "zone-boundary point k = (0, 1, 0)", "distance_to_the_next_conduction_band_eV": 0.03, "hole_mass_mₑ": 1.2, "hole_masses_by_direction_mₑ": {"at 2° from a": 0.78, "along b": 0.85, "at 2° from the normal to the ab plane": 12}, "hole_density_of_states_mass_mₑ": 4.8, "effective_density_of_valence_states_at_300_K_per_cm3": 2.7e+20, "valence_top_at": "near k = (0.22, 0, −0.07)", "distance_to_the_next_valence_band_eV": 0.13}, "structure": {"cell": {"a": 7.702, "b": 13.338, "c": 8.479, "beta": 107.63}, "sites": [["K", "2a", 0, 0, 0], ["K", "4g", 0, 0.3344, 0], ["Er", "4h", 0, 0.1668, 0.5], ["Sb", "2d", 0, 0.5, 0.5], ["Te", "4i", 0.2349, 0, 0.7082], ["Te", "8j", 0.2368, 0.3328, 0.7086]], "relaxed_in": "r²SCAN+rVV10", "starting_structure": "a calculated one from the Alexandria database"}, "ground_state": {"method": "r²SCAN+rVV10", "program": "our DFT code", "energy_above_hull_meV_per_atom": 2, "magnetic_order_without_4f_moments": "none"}, "notes_on_the_results": {"notes": ["The remaining notes are on the crystal's structure and ground state.", "The ground state's band edges weren't searched for again with spin–orbit coupling, so its gap with that may be too wide."]}, "run_times": {"this_property": ["Our DFT code, r²SCAN+rVV10 single point with band energies, 6 runs (12 atoms, 3×3×3 k-mesh): from 9 s (bands at 46 k-points) to 31 s (bands at 320 k-points) on 16 vCPUs (Intel Xeon), summing to 1.9 min.", "Our DFT code, r²SCAN+rVV10 single point with band energies (12 atoms, 3×3×3 k-mesh, bands at 1 k-point): 16 s on 4 vCPUs (Intel Xeon).", "BoltzTraP2, band interpolation and Boltzmann transport (12 atoms, 9 bands, 617 irreducible k-points): 32 s on 4 vCPUs (Intel Xeon).", "Together these used 34 vCPU-minutes."]}}